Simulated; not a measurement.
{"formula": "CaMg2As2", "space_group": "P-3m1", "property": "surface energy and band edges", "of": {"face": "(1 0 -1 2)", "termination": "half a plane of Ca, with Mg at 0.17 Å beneath it as cut"}, "method": {"name": "r²SCAN on a slab, with HSE06 for the band edges that are marked so", "program": "dft", "known_error": "In our tests on ten faces, ionisation energies were on average 0.4 eV off in HSE06 and 0.8 in r²SCAN, and up to 1.1 and 1.7 too low (MgO), and seven faces' affinities 0.3 and 0.4 eV off on average, and up to 0.9 and 1.2; the surface energy is untested."}, "notes": ["The cut leaves half of one plane on each side, and a face that ends in a whole plane can have very different values.", "The cut breaks 11.1 Ca–As (3.08 Å) and 4.4 Mg–As (2.64 Å) bonds per nm², for the two new faces together.", "The slab is bare and stoichiometric. A learned potential (PET-OMat) chose its cut and starting positions, from which r²SCAN relaxed it, with its middle held. A reconstruction may have been missed.", "The remaining notes are on the crystal's structure and ground state.", "The gap in r²SCAN is typically 20 to 30% too narrow, by our tests."], "structure": {"cell": {"a": 4.347, "c": 7.117}, "sites": [["Ca", "1a", 0, 0, 0], ["Mg", "2d", "1/3", "2/3", 0.3662], ["As", "2d", "1/3", "2/3", 0.7492]], "relaxed_in": "r²SCAN", "starting_structure": "a measured one from the Crystallography Open Database", "slab": {"atoms": 80, "thickness_A": 20.7, "surface_cell": {"a": 8.7, "b": 10.36, "gamma": 90.0}}}, "values": {"surface_energy_J_per_m2": 0.8, "ionisation_energy_eV": 3.56, "electron_affinity_eV": 1.89, "ionisation_energy_hse06_eV": 3.72, "electron_affinity_hse06_eV": 1.82, "gap_at_face_eV": 1.67, "tensile_surface_stress_averaged_over_directions_N_per_m": 0.2, "outer_atoms_move_out_from_slab_middle_A": {"Ca": -0.23}}, "ground_state": {"method": "r²SCAN", "program": "dft", "energy_above_hull_meV_per_atom": 0, "magnetic_order": "none"}, "notes_on_the_results": {"notes": ["Another cut of this face gives 0.83 J/m²."]}, "run_times": {"this_property": ["The learned potential PET-OMat, first guess at the structure, which DFT may not use (5 atoms): 11 s on 4 vCPUs (Intel Xeon).", "The learned potential PET-OMat, screening and relaxations of candidate slabs, 3 runs (at most 128 atoms): from 20 s (1 face) to 2.5 min (12 faces) on 16 vCPUs (AMD EPYC), summing to 3.9 min.", "r²SCAN relaxation in a fixed cell, 3 runs (cell with vacuum): from 8 s (10 atoms, 16 k-points, 4 steps) to 39 s (25 atoms, 8 k-points, 5 steps) on 4 vCPUs, summing to 58 s.", "r²SCAN relaxation in a fixed cell, 4 runs (cell with vacuum): from 17 s (30 atoms, 8 k-points, 4 steps) to 59 s (80 atoms, 4 k-points, 5 steps) on 16 vCPUs (AMD EPYC), summing to 2.0 min.", "r²SCAN relaxation in a fixed cell (60 atoms, 4 k-points, cell with vacuum, 4 steps): 4 s on one H100 GPU.", "r²SCAN single point, 12 runs: from 2 s (5 atoms, 100 k-points) to 91 s (60 atoms, 6 k-points, cell with vacuum) on 4 vCPUs, summing to 4.3 min.", "r²SCAN single point, 4 runs (cell with vacuum): from 18 s (40 atoms, 10 k-points) to 39 s (80 atoms, 6 k-points) on 16 vCPUs (AMD EPYC), summing to 1.7 min.", "r²SCAN single point with band energies, 3 runs (cell with vacuum): from 61 s (40 atoms, 10 k-points, bands at 21 k-points) to 2.5 min (35 atoms, 15 k-points, bands at 35 k-points) on 16 vCPUs, summing to 5.2 min.", "r²SCAN single point with band energies, 3 runs: from 5 s (5 atoms, 75 k-points, bands at 1 k-point) to 18 s (15 atoms, 25 k-points, bands at 16 k-points, cell with vacuum) on 4 vCPUs (AMD EPYC), summing to 29 s.", "HSE06 single point with band energies (5 atoms, 108 k-points, bands at 2 k-points): 13 s on 16 vCPUs (AMD EPYC).", "HSE06 single point, 3 runs (cell with vacuum): from 16 s (10 atoms, 9 k-points) to 8.6 min (30 atoms, 6 k-points) on 16 vCPUs (AMD EPYC), summing to 14 min.", "HSE06 single point (60 atoms, 4 k-points, cell with vacuum): 2.3 h on 32 vCPUs (AMD EPYC).", "Together these used 82 vCPU-hours and 4 s of an H100.", "These runs were for 4 cuts of its faces together."]}}